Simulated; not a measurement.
{"series": "Guests making the same hops into vacancies of amorphous Co₂₀Fe₆₀B₂₀: hop 1, between sites of Fe", "what_changes": "the guest", "about": "These values are gathered from the members' own records, and the series may have further members that aren't given here. A pair of members is compared in the methods that have both. The methods disagree on it if two put it in opposite orders, each by more than any stated margin, and it's otherwise too close to tell if one is within that margin. Signs are counted likewise. A percentage is null where the mean size is within the margin. Agreement between methods doesn't show that they're right.", "quantities": [{"quantity": "the energy of putting the guest on that site, against both elements, in eV", "methods_and_checks": ["Plane-wave PAW DFT, on paths that a learned potential proposed, in cells of 100 to 120 atoms that learned potentials quenched. The other methods are single points on them, and PBEsol's and RPBE's are scaled to their own volumes. This missed its check. In 16 cases in Pd–Cu–Si and Fe–Ni–B glasses, changes between guests in the main method's mean activation over the host's own atom were set against those in measured activation energies of diffusion (as tabulated by Faupel et al., Rev. Mod. Phys., 2003). They were off by a mean of 0.92 eV, or 105% of their measured size, and 20 of the 45 over 0.3 eV had the right sign. No barrier, binding, substitution energy or vacancy's energy was checked by itself. Sites differ, and one guest's barriers in one host scatter by a median 60% of their mean."], "members": [{"member": "Li"}, {"member": "Be"}, {"member": "B"}, {"member": "Na"}, {"member": "Mg"}, {"member": "Al"}, {"member": "Si"}, {"member": "P"}, {"member": "K"}, {"member": "Ti"}, {"member": "V"}, {"member": "Cr"}, {"member": "Mn"}, {"member": "Co"}, {"member": "Ni"}, {"member": "Zn"}, {"member": "Ga"}, {"member": "Ge"}, {"member": "Y"}, {"member": "Zr"}, {"member": "Nb"}, {"member": "Mo"}, {"member": "Ru"}, {"member": "Rh"}, {"member": "Pd"}, {"member": "Ag"}, {"member": "In"}, {"member": "Sn"}, {"member": "Sb"}, {"member": "La"}, {"member": "Hf"}, {"member": "Ta"}, {"member": "W"}, {"member": "Re"}, {"member": "Ir"}, {"member": "Pt"}, {"member": "Au"}, {"member": "Bi"}]}, {"quantity": "the guest's binding to the vacancy, positive where they attract, in eV", "methods_and_checks": ["Plane-wave PAW DFT, on paths that a learned potential proposed, in cells of 100 to 120 atoms that learned potentials quenched. The other methods are single points on them, and PBEsol's and RPBE's are scaled to their own volumes. This missed its check. In 16 cases in Pd–Cu–Si and Fe–Ni–B glasses, changes between guests in the main method's mean activation over the host's own atom were set against those in measured activation energies of diffusion (as tabulated by Faupel et al., Rev. Mod. Phys., 2003). They were off by a mean of 0.92 eV, or 105% of their measured size, and 20 of the 45 over 0.3 eV had the right sign. No barrier, binding, substitution energy or vacancy's energy was checked by itself. Sites differ, and one guest's barriers in one host scatter by a median 60% of their mean."], "members": [{"member": "Li"}, {"member": "Be"}, {"member": "B"}, {"member": "Na"}, {"member": "Mg"}, {"member": "Al"}, {"member": "Si"}, {"member": "P"}, {"member": "K"}, {"member": "Ti"}, {"member": "V"}, {"member": "Cr"}, {"member": "Mn"}, {"member": "Co"}, {"member": "Ni"}, {"member": "Zn"}, {"member": "Ga"}, {"member": "Ge"}, {"member": "Y"}, {"member": "Zr"}, {"member": "Nb"}, {"member": "Mo"}, {"member": "Ru"}, {"member": "Rh"}, {"member": "Pd"}, {"member": "Ag"}, {"member": "In"}, {"member": "Sn"}, {"member": "Sb"}, {"member": "La"}, {"member": "Hf"}, {"member": "Ta"}, {"member": "W"}, {"member": "Re"}, {"member": "Ir"}, {"member": "Pt"}, {"member": "Au"}, {"member": "Bi"}]}, {"quantity": "the hop's barrier, in eV", "methods_and_checks": ["Plane-wave PAW DFT, on paths that a learned potential proposed, in cells of 100 to 120 atoms that learned potentials quenched. The other methods are single points on them, and PBEsol's and RPBE's are scaled to their own volumes. This missed its check. In 16 cases in Pd–Cu–Si and Fe–Ni–B glasses, changes between guests in the main method's mean activation over the host's own atom were set against those in measured activation energies of diffusion (as tabulated by Faupel et al., Rev. Mod. Phys., 2003). They were off by a mean of 0.92 eV, or 105% of their measured size, and 20 of the 45 over 0.3 eV had the right sign. No barrier, binding, substitution energy or vacancy's energy was checked by itself. Sites differ, and one guest's barriers in one host scatter by a median 60% of their mean."], "members": [{"member": "Li"}, {"member": "Be"}, {"member": "B"}, {"member": "Na"}, {"member": "Mg"}, {"member": "Al"}, {"member": "Si"}, {"member": "P"}, {"member": "K"}, {"member": "Ti"}, {"member": "V"}, {"member": "Cr"}, {"member": "Mn"}, {"member": "Fe"}, {"member": "Co"}, {"member": "Ni"}, {"member": "Zn"}, {"member": "Ga"}, {"member": "Ge"}, {"member": "Y"}, {"member": "Zr"}, {"member": "Nb"}, {"member": "Mo"}, {"member": "Ru"}, {"member": "Rh"}, {"member": "Pd"}, {"member": "Ag"}, {"member": "In"}, {"member": "Sn"}, {"member": "Sb"}, {"member": "La"}, {"member": "Hf"}, {"member": "Ta"}, {"member": "W"}, {"member": "Re"}, {"member": "Ir"}, {"member": "Pt"}, {"member": "Au"}, {"member": "Bi"}]}, {"quantity": "the energy of forming the vacancy beside the guest and making the hop, over that for the host's own atom, in eV", "methods_and_checks": ["Plane-wave PAW DFT, on paths that a learned potential proposed, in cells of 100 to 120 atoms that learned potentials quenched. The other methods are single points on them, and PBEsol's and RPBE's are scaled to their own volumes. This missed its check. In 16 cases in Pd–Cu–Si and Fe–Ni–B glasses, changes between guests in the main method's mean activation over the host's own atom were set against those in measured activation energies of diffusion (as tabulated by Faupel et al., Rev. Mod. Phys., 2003). They were off by a mean of 0.92 eV, or 105% of their measured size, and 20 of the 45 over 0.3 eV had the right sign. No barrier, binding, substitution energy or vacancy's energy was checked by itself. Sites differ, and one guest's barriers in one host scatter by a median 60% of their mean."], "members": [{"member": "Li"}, {"member": "Be"}, {"member": "B"}, {"member": "Na"}, {"member": "Mg"}, {"member": "Al"}, {"member": "Si"}, {"member": "P"}, {"member": "K"}, {"member": "Ti"}, {"member": "V"}, {"member": "Cr"}, {"member": "Mn"}, {"member": "Co"}, {"member": "Ni"}, {"member": "Zn"}, {"member": "Ga"}, {"member": "Ge"}, {"member": "Y"}, {"member": "Zr"}, {"member": "Nb"}, {"member": "Mo"}, {"member": "Ru"}, {"member": "Rh"}, {"member": "Pd"}, {"member": "Ag"}, {"member": "In"}, {"member": "Sn"}, {"member": "Sb"}, {"member": "La"}, {"member": "Hf"}, {"member": "Ta"}, {"member": "W"}, {"member": "Re"}, {"member": "Ir"}, {"member": "Pt"}, {"member": "Au"}, {"member": "Bi"}]}]}